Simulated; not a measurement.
{"formula": "Tl3La2NpTe6", "space_group": "C2/m", "property": "relaxed structure and formation energy", "method": {"name": "r²SCAN+rVV10", "program": "dft", "known_error": "On compounds of Pa to Cm in our tests, with or without rVV10, it missed over 50 measured formation enthalpies by 0.07 to 0.08 eV per atom and 147 volumes by 2.2% on average."}, "notes": ["A learned potential took the relaxation's first steps, and DFT finished it. No distortion of lower symmetry was looked for, except any that an order of spins or orbitals brings, so the crystal may be unstable against one.", "The values with spin–orbit coupling rest on a further run, with no atom moved and the spins started along c. All the others leave it out. With Pa to Cm we haven't tested the coupling's effect on the formation energy against measurement, and it can differ much between functionals and between programs.", "The hull is built from a list of measured and predicted phases of these elements, in the same method. Most of those were relaxed by a learned potential and then loosely by DFT, which in a few left the potential's cell as it was.", "In our tests the cohesive energies of Th to Cm missed by up to 1 eV per atom.", "Without spin–orbit coupling, which lowers free atoms of Tl, Pb, Bi and Po, the cohesive energy is too high.", "A label such as Tl1 counts that element's sites, in the structure's order.", "Our list of phases has no other structure of this formula, so none was compared.", "A partly filled 5f shell has several states in r²SCAN, and a calculation can end in one that is up to 0.1 eV per atom above the lowest, with another gap and another ranking of the magnetic orders.", "The moments on neptunium are the spins alone, without the orbital moment, which opposes the spin and is usually as large or larger. The real moments on neptunium, and their order, may be quite different, or they may vanish.", "Neptunium has no stable isotope, so this crystal is radioactive.", "Its gap is called direct or indirect in the zone of the magnetic cell, which is twice as large as the crystal's primitive cell and folds its bands.", "With moments on an open 5f shell, the gap in r²SCAN+rVV10 was typically one to two thirds of HSE06's in our tests, both without spin–orbit coupling, which may narrow them.", "With spin–orbit coupling a gap in r²SCAN+rVV10 is usually too narrow, so it needn't be nearer the real one than the gap without.", "r²SCAN+rVV10 can choose the wrong magnetic order, or give one to a crystal that really has none."], "caution": "Some of these results are doubtful; see the notes after them.", "structure": {"cell": {"a": 7.969, "b": 13.801, "c": 8.458, "beta": 108.3}, "sites": [["Tl", "2a", 0, 0, 0], ["Tl", "4g", 0, 0.3322, 0], ["La", "4h", 0, 0.1665, 0.5], ["Np", "2d", 0, 0.5, 0.5], ["Te", "4i", 0.247, 0, 0.7248], ["Te", "8j", 0.2384, 0.3359, 0.7232]], "relaxed_in": "r²SCAN+rVV10", "before_relaxation": {"source": "a calculated one from the Alexandria database", "space_group": "C2/m", "cell": {"a": 8.008, "b": 13.868, "c": 8.547, "beta": 108.2}, "sites": [["Tl", "2a", 0, 0, 0], ["Tl", "4g", 0, 0.3326, 0], ["La", "4h", 0, 0.1665, 0.5], ["Np", "2d", 0, 0.5, 0.5], ["Te", "4i", 0.2476, 0, 0.7207], ["Te", "8j", 0.236, 0.3369, 0.719]]}}, "values": {"formation_energy_eV_per_atom": -1.219, "energy_above_hull_meV_per_atom": 1, "cohesive_energy_eV_per_atom": 4.17, "band_gap_eV": 1.23, "gap_is_direct": true, "least_direct_gap_eV": 1.23, "density_g_per_cm3": 7.12, "volume_Å3_per_atom": 36.8, "magnetic_order": "antiferromagnetic", "kind_of_order_is_decided_in_this_method": false, "net_moment_μB_per_formula_unit": 0.0, "formation_energy_with_spin_orbit_eV_per_atom": -1.164, "band_gap_with_spin_orbit_eV": 1.03, "dimensions_of_bonding": 3, "is_polar": false, "nearest_neighbours_Å": {"Np–Te": 3.17, "La–Te": 3.22, "Tl–Te": 3.45}, "neighbours": {"Tl1": "6 Te (4 at 3.45 and 2 at 3.49 Å) [TlTe₆ octahedron, angles 82 to 98°]", "Tl2": "6 Te (4 at 3.45 and 2 at 3.49 Å) [TlTe₆ octahedron, angles 82 to 97°]", "La": "6 Te (4 at 3.22 and 2 at 3.23 Å) [LaTe₆ octahedron]", "Np": "6 Te (4 at 3.17 and 2 at 3.18 Å) [NpTe₆ octahedron]", "Te1": "1 Np at 3.18 Å, 2 La at 3.23 Å and 3 Tl (2 at 3.45 and 1 at 3.49 Å)", "Te2": "1 Np at 3.17 Å, 2 La at 3.22 Å and 3 Tl (2 at 3.45 and 1 at 3.49 Å)"}, "lowest_mixture_of_other_formulas": [{"formula": "TlLaTe2", "space_group": "R-3m", "share_of_atoms": 0.667, "formation_energy_eV_per_atom": -1.321, "structure_is_by_analogy": true}, {"formula": "TlNpTe2", "space_group": "R-3m", "share_of_atoms": 0.333, "formation_energy_eV_per_atom": -1.017, "structure_is_from": "OQMD"}], "energy_above_that_mixture_meV_per_atom": 1}, "notes_on_the_results": {"notes": ["Through its 6 Te, each Tl shares edges with 6 Tl, 4 La and 2 Np, and corners with 4 La and 2 Np. Through its 6 Te, La shares edges with 6 Tl, 3 La and 3 Np, and corners with 6 Tl. Through its 6 Te, Np shares edges with 6 Tl and 6 La, and corners with 6 Tl.", "The formation energy is relative to hcp Tl, double hcp La, α-Np and trigonal Te.", "The magnetic order is undecided, since the lowest states are too close to rank with confidence. The spins lie 8.0 Å or more apart and hardly couple, so they would be paramagnetic at all but the lowest temperatures.", "The gap depends on the order: in r²SCAN+rVV10 and on the same k-points, another state, with a net moment of 4.0 μB per formula unit, has a gap that is 0.07 eV narrower.", "Its band edges weren't searched for again with spin–orbit coupling, so its gap with that may be too wide."]}, "run_times": {"relaxation_and_ground_state": ["The learned potential PET-OMat, first guess at the structure, which DFT may not use (12 atoms): 11 s on 4 vCPUs (AMD EPYC).", "r²SCAN+rVV10 single point, 6 runs (12 atoms, spin-polarised): from 44 s (24 k-points, light settings) to 1.7 min (3×3×3 k-mesh) on 4 vCPUs (Intel Xeon), summing to 5.8 min.", "r²SCAN+rVV10 single point, 5 runs (24 atoms, spin-polarised, light settings): from 27 s (9 k-points) to 65 s (12 k-points) on 16 vCPUs (Intel Xeon), summing to 3.6 min.", "r²SCAN+rVV10 relaxation, 4 runs (spin-polarised): from 2.0 min (12 atoms, 100 k-points, 2 steps) to 7.3 min (24 atoms, 48 k-points, 2 steps) on 16 vCPUs, summing to 20 min.", "r²SCAN+rVV10 single point with band energies, 4 runs (24 atoms, spin-polarised): from 85 s (9 k-points, bands at 11 k-points) to 5.4 min (48 k-points, bands at 51 k-points) on 16 vCPUs (Intel Xeon), summing to 14 min.", "r²SCAN+rVV10+SOC single point with band energies (24 atoms, 9 k-points, bands at 11 k-points): 24 min on 16 vCPUs (Intel Xeon).", "Together these used 17 vCPU-hours."]}}